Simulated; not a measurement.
{"formula": "Cu2NiGeS4", "space_group": "C2", "property": "magnetic ordering temperature, exchange couplings and magnons", "method": {"name": "r²SCAN linear response, with a classical Monte Carlo", "program": "The DFT code and UppASD 6.0.2"}, "notes": ["These values belong to the calculated collinear order, which may well not be the real one, and another order would have others.", "The spins are turned slightly, with all the electrons free to relax, and the energy is mapped on E = −Σ J e·e over pairs of unit vectors, so a positive J favours parallel spins.", "The model leaves out anisotropy, which can hold a collinear order against a small gain.", "The Curie–Weiss temperature is much rougher than an ordering temperature, and can have the wrong sign where couplings compete.", "A coupling's neighbours are the number of such pairs that an atom of its first site has, on average.", "With the same couplings, quantum spins S would have mean-field and Curie–Weiss temperatures (S + 1)/S times as large as these classical ones.", "The remaining notes are on the crystal's structure and ground state.", "r²SCAN can choose the wrong magnetic order, or give one to a crystal that really has none."], "caution": "Some of these results are doubtful; see the notes after them.", "values": {"neel_temperature_K": null, "mean_field_temperature_K": null, "curie_weiss_temperature_K": -31, "model_keeps_the_order": false, "magnon_bandwidth_meV": null, "mean_spins_with_what_they_induce_μB": {"Ni": 1.9}, "chief_couplings": [{"pair": "Ni–Ni", "distance_Å": 5.27, "neighbours": 1, "spins": "opposed", "J_meV": -2.76}, {"pair": "Ni–Ni", "distance_Å": 5.27, "neighbours": 2, "spins": "parallel", "J_meV": -1.14}, {"pair": "Ni–Ni", "distance_Å": 5.29, "neighbours": 1, "spins": "parallel", "J_meV": -1.74}, {"pair": "Ni–Ni", "distance_Å": 6.1, "neighbours": 2, "spins": "parallel", "J_meV": 0.45}, {"pair": "Ni–Ni", "distance_Å": 6.37, "neighbours": 2, "spins": "opposed", "J_meV": -4.37}, {"pair": "Ni–Ni", "distance_Å": 6.37, "neighbours": 2, "spins": "opposed", "J_meV": 1.24}, {"pair": "Ni–Ni", "distance_Å": 6.65, "neighbours": 2, "spins": "opposed", "J_meV": 0.49}, {"pair": "Ni–Ni", "distance_Å": 7.46, "neighbours": 4, "spins": "half opposed", "J_meV": 1.64}, {"pair": "Ni–Ni", "distance_Å": 9.97, "neighbours": 2, "spins": "parallel", "J_meV": -0.59}]}, "structure": {"cell": {"a": 11.593, "b": 5.265, "c": 10.536, "beta": 116.92}, "sites": [["Cu", "4c", 0.2487, 0, 0.1266], ["Cu", "4c", 0.2489, 0.501, 0.3763], ["Ni", "4c", 0.016, 0.001, 0.7584], ["Ge", "2a", 0, 0.5166, 0], ["Ge", "2b", 0, 0.4857, 0.5], ["S", "4c", 0.1217, 0.2399, 0.432], ["S", "4c", 0.1223, 0.7582, 0.1914], ["S", "4c", 0.125, 0.7411, 0.6817], ["S", "4c", 0.1264, 0.2641, 0.9435]], "relaxed_in": "r²SCAN", "starting_structure": "a calculated one from the Alexandria database"}, "ground_state": {"method": "r²SCAN", "program": "dft", "energy_above_hull_meV_per_atom": 10, "magnetic_order": "antiferromagnetic"}, "notes_on_the_results": {"notes": ["In this calculation it is an insulator, with a gap of 0.25 eV. That is judged on a k-mesh, between whose points so narrow a gap may close.", "All of one atom's couplings add up to: Ni +4.10 meV. In such a sum each counts as positive where it favours this order. The model fades them out between 7 and 14 Å, and each sum is of the faded ones, though the chief couplings are given whole. In the model, parallel spins lie 6.0 meV per spin above this order, with the structure held.", "Cooled in UppASD, the model ends in a spiral or canted state, 7.0 meV per spin below this order. That gain is 77.4% of the cooled state's energy. In that state the Ni–Ni pairs at 6.37 Å that are opposed in this order have a mean cosine of 0.00, and the Ni–Ni pairs at 7.46 Å that are opposed in this order have a mean cosine of +0.70.", "In a classical Monte Carlo (UppASD) the cooled state orders at 44 K, against 70 K in mean field. Since that state isn't the collinear order that was calculated, neither of its temperatures is given as a value. Couplings from small turns may not hold so far from the calculated order, so they suggest only that turning some spins would lower it.", "The response is on a k-mesh of 60 points, with a smearing of 0.05 eV.", "For Cr, Mn, Fe and Ni, r²SCAN's couplings are usually too strong (judging by Alaei et al., arXiv:2504.15764). Classical spins order too low, which partly hides that in the temperature.", "The remaining notes are on the crystal's structure and ground state.", "The crystal's relaxation began in space group I-42m with 8 atoms in the primitive cell, and didn't keep that symmetry.", "Calculated moments can open a gap as narrow as this crystal's in one that is really a metal, as r²SCAN's do in TaSe₂, though a real gap may also be wider."]}, "run_times": {"this_property": ["r²SCAN single point (32 atoms, 30 k-points, spin-polarised, light settings): 15 s on 16 vCPUs (AMD EPYC).", "r²SCAN single point with exchange couplings (32 atoms, 60 k-points, spin-polarised): 8.3 min on 16 vCPUs (Intel Xeon).", "UppASD, classical Heisenberg Monte Carlo temperature scan with the model's ground state (4 spins and 140 couplings per cell, supercells of some thousands of spins): 1.9 min on 2 vCPUs (AMD EPYC).", "Together these used 2.4 vCPU-hours."]}}